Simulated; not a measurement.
{"formula": "La2Pd3Ga4Ge", "space_group": "P-4m2", "property": "relaxed structure and formation energy", "method": {"name": "r²SCAN", "program": "dft", "known_error": "On alloys and other crystals with few anions or none in our tests, it missed measured formation enthalpies by 0.05 eV per atom and volumes by 1.5% on average. Its competing phases and elements may have used any of our builds. Put on one zero, their energies agreed within 0.13 meV per atom in nine of ten, but about one magnetic run in fifty ended in another state."}, "notes": ["A learned potential took the relaxation's first steps, and DFT finished it. No distortion of lower symmetry was looked for, except any that an order of spins or orbitals brings, so the crystal may be unstable against one.", "The hull is built from a list of measured and predicted phases of these elements, in the same method. Most of those were relaxed by a learned potential and then loosely by DFT, which in a few left the potential's cell as it was.", "In our tests the cohesive energies of 22 transition metals missed by 0.4 eV per atom on average, and a compound carries its elements' errors in proportion.", "The states at the Fermi level are averaged over about 0.1 eV.", "A label such as Pd1 counts that element's sites, in the structure's order.", "Our list of phases has no other structure of this formula, so none was compared."], "structure": {"cell": {"a": 4.373, "c": 10.339}, "sites": [["La", "2g", 0, 0.5, 0.2525], ["Pd", "1a", 0, 0, 0], ["Pd", "2g", 0, 0.5, 0.6249], ["Ga", "1c", 0.5, 0.5, 0.5], ["Ga", "1d", 0, 0, 0.5], ["Ga", "2g", 0, 0.5, 0.8633], ["Ge", "1b", 0.5, 0.5, 0]], "relaxed_in": "r²SCAN", "before_relaxation": {"source": "a calculated one from the Alexandria database", "space_group": "P-4m2", "cell": {"a": 4.429, "c": 10.281}, "sites": [["La", "2g", 0, 0.5, 0.2509], ["Pd", "1a", 0, 0, 0], ["Pd", "2g", 0, 0.5, 0.6237], ["Ga", "1c", 0.5, 0.5, 0.5], ["Ga", "1d", 0, 0, 0.5], ["Ga", "2g", 0, 0.5, 0.8634], ["Ge", "1b", 0.5, 0.5, 0]]}}, "values": {"formation_energy_eV_per_atom": -0.808, "energy_above_hull_meV_per_atom": 47, "cohesive_energy_eV_per_atom": 4.35, "band_gap_eV": 0.0, "states_at_fermi_level_per_eV_per_atom": 0.56, "unenhanced_sommerfeld_coefficient_mJ_per_K2_per_mol_of_atoms": 1.31, "density_g_per_cm3": 7.97, "volume_Å3_per_atom": 19.77, "magnetic_order": "none", "dimensions_of_bonding": 3, "is_polar": false, "nearest_neighbours_Å": {"Pd–Ga": 2.47, "Ga–Ge": 2.6, "La–Ga": 3.32}, "neighbours": {"La": "8 Ga (4 at 3.32 and 4 at 3.37 Å), 6 Pd (4 at 3.34 and 2 at 3.41 Å) and 2 Ge at 3.41 Å", "Pd1": "4 Ga at 2.60 Å, 4 Ge at 3.09 Å and 4 La at 3.41 Å [distorted cuboctahedron]", "Pd2": "5 Ga (1 at 2.47 and 4 at 2.54 Å) and 4 La at 3.34 Å", "Ga1 and Ga2": "4 Pd at 2.54 Å, 4 Ga at 3.09 Å and 4 La at 3.37 Å", "Ga3": "3 Pd (1 at 2.47 and 2 at 2.60 Å), 2 Ge at 2.60 Å and 4 La at 3.32 Å", "Ge": "4 Ga at 2.60 Å, 4 Pd at 3.09 Å and 4 La at 3.41 Å [distorted cuboctahedron]"}, "lowest_mixture_of_other_formulas": [{"formula": "LaPdGa3", "space_group": "Cmcm", "share_of_atoms": 0.5, "formation_energy_eV_per_atom": -0.816, "structure_is_by_analogy": true}, {"formula": "LaPd2GaGe", "space_group": "P4/nmm", "share_of_atoms": 0.5, "formation_energy_eV_per_atom": -0.893, "structure_is_by_analogy": true}], "energy_above_that_mixture_meV_per_atom": 47}, "notes_on_the_results": {"notes": ["The formation energy is relative to double hcp La, fcc Pd (ferromagnetic in r²SCAN, unlike the real metal; the moments lower that metal by about 10 meV per Pd atom), α-Ga and diamond Ge.", "No lower state came from starting with parallel or opposed spins."]}, "run_times": {"relaxation_and_ground_state": ["The learned potential PET-MAD, first guess at the structure, which DFT may not use (10 atoms): 18 s on 4 vCPUs (AMD EPYC).", "r²SCAN single point, 8 runs (10 atoms): from 14 s (192 k-points, light settings) to 33 s (192 k-points, spin-polarised, light settings) on 4 vCPUs (AMD EPYC), summing to 3.0 min.", "r²SCAN single point, 4 runs (20 atoms, spin-polarised, light settings): from 19 s to 34 s (both of those: 96 k-points) on 16 vCPUs (AMD EPYC), summing to 92 s.", "r²SCAN relaxation (10 atoms, 196 k-points, 5 steps): 30 s on 4 vCPUs (AMD EPYC).", "r²SCAN single point with band energies (10 atoms, 256 k-points, bands at 115 k-points): 13 s on 16 vCPUs (AMD EPYC).", "Together these used 43 vCPU-minutes."]}}